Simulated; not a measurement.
{"formula": "AgSbO3", "space_group": "R-3", "property": "refractive index and optical absorption", "method": {"name": "r²SCAN by independent particles, moved to HSE06's gap, without excitons, local fields, phonons or spin–orbit coupling", "program": "dft", "known_error": "In our tests on 54 crystals with direct gaps over 1.2 eV, it missed the refractive index measured below the gap by 3% on average, while Abbe numbers were about a quarter too high, and absorption near the edge was often only half the measured."}, "notes": ["The onsets share the error of HSE06's gap. In our tests on 80 compounds of Cu or Ag, HSE06 missed the measured gap by 0.35 eV on average, and was usually too narrow.", "The remaining notes are on the crystal's structure and ground state.", "A real form can lie above another if it is made at high pressure or temperature. DFT can also misrank two forms, as r²SCAN puts rutile above anatase, and hcp Co above bcc.", "r²SCAN puts Cu's and Ag's filled d levels too high, so such a compound's gap is typically 0.8 to 1.5 eV too narrow, and can close."], "caution": "Some of these results are doubtful; see the notes after them.", "structure": {"cell": {"a": 5.341, "c": 16.773}, "sites": [["Ag", "6c", 0, 0, 0.1392], ["Sb", "6c", 0, 0, 0.3371], ["O", "18f", 0.0068, 0.3883, 0.9333]], "relaxed_in": "r²SCAN", "starting_structure": "a calculated one from the Materials Project"}, "values": {"refractive_index_at_long_wavelengths": 2.01, "electronic_permittivity": 4.02, "refractive_index_at_589_nm": 2.08, "refractive_index_at_589_nm_by_polarisation": {"across c": 2.07, "along c": 2.1}, "birefringence_at_long_wavelengths": 0.003, "birefringence_at_589_nm": 0.028, "abbe_number": null, "onset_of_direct_absorption_at_1_per_μm_eV": 2.44, "onset_above_band_gap_eV": 0.62, "onset_of_direct_absorption_at_10_per_μm_eV": 4.15, "direct_absorption_at_589_nm_per_μm": 0.8, "efficiency_of_an_ideal_solar_cell_0.5_μm_thick_by_direct_absorption_percent": 16.3}, "measured": ["The measured optical gap is 2.5 eV, at room temperature, by spectroscopic ellipsometry, on a pressed pellet, taken here to be of the form with space group R-3 (Oudah et al., Inorganic Chemistry, 2024).", "A measured optical gap includes the effect of vibrations, which usually narrow it, by as much as 1 eV in the widest gaps. The exciton's binding lowers it too, and only some calculations include that. It can lie above a calculated one where the gap is indirect or forbidden, or where it is read from a Tauc plot, which depends on the kind of transition that is assumed."], "ground_state": {"method": "r²SCAN", "program": "dft", "energy_above_hull_meV_per_atom": 19, "magnetic_order": "none"}, "notes_on_the_results": {"notes": ["Every transition is moved up by 1.16 eV, which makes the least direct gap 1.85 eV, as in HSE06. The band gap in HSE06 is 1.82 eV, and without phonons nothing is absorbed between the two.", "The transition across r²SCAN's least direct gap, at Γ, is weak: its Kane energy 2|p|²/m is 0.21 eV, as a mean over polarisations (0.32 across c and 0.00 along c). That is summed over the 2 transitions within about 0.03 eV of the lowest. The first transition at that point whose mean Kane energy is 1 eV or more lies 2.28 eV higher.", "Direct absorption that is under 1 per μm, but can still matter in a thick piece, begins at the least direct gap of 1.85 eV.", "Some polarisation reaches 1 per μm at 1.95 eV, and at 2.57 eV all of them do, a spread of 0.62 eV. By axis, it is first reached at 1.95 eV across c and 2.57 eV along c.", "Up to 9 eV, the mean ε₂, smoothed, has a peak of 2.3 at 6.9 eV.", "Light of 589 nm lies above the direct gap, so the index there is the real part of a complex one, which we haven't tested and which can change fast with the wavelength. The mean index rises by 0.0342 from 656 to 486 nm, for an Abbe number of 31.7, which doesn't count, since the crystal absorbs at or near those wavelengths.", "Sunlight (AM1.5G) offers 19.1 mA/cm² above the band gap of 1.82 eV, of which a film 500 nm thick on a mirror, with no reflection at its front, absorbs 11.8. With only the radiative loss of a perfect absorber with that gap, a film's efficiency would be 16.3%. That is as uncertain as the absorption near the edge.", "The shift exceeds the gap that it corrects, so the strength of the absorption near the edge is uncertain. If p, d or f levels of Sb form a band edge, spin–orbit coupling mixes them, which can brighten a weak or forbidden transition, though not one that parity forbids, and can shrink the spread between polarisations.", "The remaining notes are on the crystal's structure and ground state.", "The crystal lies 19 meV per atom above another structure of this formula, a measured one (COD 4336321) in space group Fd-3m."]}, "run_times": {"this_property": ["HSE06 single point with band energies (10 atoms, 100 k-points, bands at 1 k-point): 19 s on 16 vCPUs (AMD EPYC).", "r²SCAN single point with independent-particle optics, 2 runs (10 atoms, 245 k-points): 8 s (1 k-point for the optics, 14 empty bands) and 2.2 min (31 empty bands) on 4 vCPUs (AMD EPYC).", "Together these used 14 vCPU-minutes."]}}